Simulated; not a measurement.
{"formula": "NiZr3S6", "space_group": "R-3", "property": "Bader charges", "method": {"name": "r²SCAN, with Bader's analysis of the density", "program": "our DFT code", "known_error": "In our tests on over 100 crystals, our DFT code's and VASP's mean charges of an element differed by 0.01 e in the median, and by about 0.3 e at most, in perchlorates, where our DFT code's match a calculation with all the electrons."}, "notes": ["A Bader charge is not an oxidation state: in a salt it's usually smaller, and in an alloy it also counts how the atoms share the space.", "Our own script averages the atoms' charges, and gives any maximum of the density on a bond between two like atoms of a non-metal or metalloid to those atoms.", "Electrons between the atoms, as in an electride, count as an atom's unless the density has a maximum there.", "The remaining notes are on the crystal's structure and ground state.", "Without a U, r²SCAN can turn an insulating sulfide or selenide with moments into a metal, as r²SCAN did GaV₄S₈ in our tests, though most such metals had no gap in HSE06 either.", "r²SCAN can give a metal moments that are too large, or that the real one lacks, and can choose the wrong order."], "values": {"mean_charges_e": {"Ni": 0.67, "Zr": 2.05, "S": -1.14}, "mean_basin_volumes_Å3": {"Ni": 10.9, "Zr": 12.6, "S": 24.7}}, "structure": {"cell": {"a": 6.254, "c": 17.455}, "sites": [["Ni", "3a", 0, 0, 0], ["Zr", "3b", 0, 0, 0.5], ["Zr", "6c", 0, 0, 0.1742], ["S", "18f", 0.0057, 0.3244, 0.0801]], "relaxed_in": "r²SCAN", "starting_structure": "a calculated one from the Alexandria database"}, "ground_state": {"method": "r²SCAN", "program": "our DFT code", "energy_above_hull_meV_per_atom": 61, "magnetic_order": "antiferromagnetic"}, "run_times": {"this_property": ["Our DFT code, r²SCAN single point with Bader charges (20 atoms, 224 k-points, spin-polarised): 65 s on 16 vCPUs (AMD EPYC)."]}}